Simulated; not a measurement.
{"formula": "ScFe4Zn", "space_group": "F-43m", "property": "orbital make-up of the electronic states", "method": {"name": "r²SCAN, with Löwdin's projections of the states", "program": "our DFT code", "known_error": "In our tests on 61 crystals, our DFT code and VASP agreed within 0.05 eV on a centre and 1 point on a share nine times in ten, but another choice of orbitals often changes a share by 10 to 60% of itself, and typically moves a centre by 0.1 eV, or by 0.3 for an early metal's d and 0.7 for a metal's p."}, "notes": ["Our DFT code projects the states on free atoms' orbitals, made orthogonal by Löwdin's method, and our own script averages over energy, so counts and shares are approximate.", "A shell's centre is the mean energy of the middle 80% of its filled states, over all its element's atoms, and its marks are the means around their 10% and 90% points. Its count includes its share of the bonds, so a formally empty shell has one too.", "In our tests against measurement (in arXiv:1505.05245 and arXiv:2007.11150), r²SCAN put the d states of Zn and Cd 1.6 to 3.2 eV too high.", "Energies are from the Fermi level, and states are counted down to −12 eV, or −17 for Sc 3d and Zn 3d. A shell may have gaps between its marks, so its centre is a mean and needn't be a level. Weight in a distant band can pull a mark far out, and the centre too.", "Densities of states are of both spins, and are converged to about 5%, except beside narrow peaks and in dips. Those at the Fermi level are averaged over about 0.1 eV, so beside a steep edge they take in its tail.", "The rest of the states lies in shells that aren't named, such as most elements' outer s, or in no orbital, as between the atoms. Most metals' empty p shells aren't projected on, so their neighbours' counts and shares take in part of that weight.", "The d shell of Sc is wide enough to take in part of the neighbours' states, so its weight in the filled states and at the Fermi level can be too high.", "The remaining notes are on the crystal's structure and ground state.", "r²SCAN puts the magnetic metals Cr, Fe and Co too low in energy beside many of their compounds, so one that has been made can seem unstable, most of all where that element is among its competing phases.", "r²SCAN can give a metal moments that are too large, or that the real one lacks, and can choose the wrong order."], "structure": {"cell": {"a": 6.929}, "sites": [["Sc", "4a", 0, 0, 0], ["Fe", "16e", 0.6256, 0.6256, 0.6256], ["Zn", "4c", 0.25, 0.25, 0.25]], "relaxed_in": "r²SCAN", "starting_structure": "a calculated one from the Alexandria database"}, "values": {"filled_shells": {"Sc 3d": {"electrons_per_atom": 2.1, "centre_eV": -1.97, "lower_mark_eV": -4.7, "upper_mark_eV": -0.4}, "Fe 3d": {"electrons_per_atom": 6.8, "centre_eV": -2.44, "lower_mark_eV": -4.2, "upper_mark_eV": -0.8}, "Zn 3d": {"electrons_per_atom": 10.0, "centre_eV": -7.21, "lower_mark_eV": -7.3, "upper_mark_eV": -7.1}}, "states_at_the_fermi_level_per_eV_per_atom": 0.46, "mean_states_per_eV_per_atom_in_ranges_from_the_fermi_level": {"−1.5 to 0 eV": 1.13, "−0.3 to 0 eV": 0.48, "0 to 0.3 eV": 0.89, "0 to 1.5 eV": 0.66}, "shares_at_the_fermi_level_percent": {"Fe 3d": 64, "Sc 3d": 10, "the rest": 25}, "states_at_the_fermi_level_per_eV_per_atom_of_its_element": {"Sc 3d": 0.29, "Fe 3d": 0.44, "Zn 3d": 0.011}}, "ground_state": {"method": "r²SCAN", "program": "our DFT code", "energy_above_hull_meV_per_atom": 113, "magnetic_order": "ferromagnetic"}, "notes_on_the_results": {"notes": ["Within 1.5 eV of the Fermi level the density of states, per eV and atom and averaged over about 0.1 eV, is highest (1.77) at −1.30 eV. Within 1.5 eV of the Fermi level it is lowest (0.42) at −0.05 eV."]}, "run_times": {"this_property": ["Our DFT code, r²SCAN single point with density of states (6 atoms, 9×9×9 k-mesh, 16×16×16 k-mesh for the density of states, spin-polarised): 79 s on 4 vCPUs (Intel Xeon)."]}}